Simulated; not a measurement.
{"formula": "C2H4LiN5O6", "space_group": "C2/c", "property": "orbital make-up of the electronic states", "method": {"name": "r²SCAN+rVV10, with Löwdin's projections of the states", "program": "our DFT code", "known_error": "In our tests on 61 crystals, our DFT code and VASP agreed within 0.05 eV on a centre and 1 point on a share nine times in ten, but another choice of orbitals often changes a share by 10 to 60% of itself, and typically moves a centre by 0.1 eV, or by 0.3 for an early metal's d and 0.7 for a metal's p."}, "notes": ["Our DFT code projects the states on free atoms' orbitals, made orthogonal by Löwdin's method, and our own script averages over energy, so counts and shares are approximate.", "A shell's centre is the mean energy of the middle 80% of its filled states, over all its element's atoms, and its marks are the means around their 10% and 90% points. Its count includes its share of the bonds, so a formally empty shell has one too.", "Energies are from the valence-band top, and states are counted down to −12 eV. A shell may have gaps between its marks, so its centre is a mean and needn't be a level. Weight in a distant band can pull a mark far out, and the centre too.", "The shares of the highest filled and the lowest empty state are means over any states that are degenerate with them. Those within 0.3 eV can differ, since a flatter band nearby can outweigh that state.", "The rest of the states lies in shells that aren't named, such as most elements' outer s, or in no orbital, as between the atoms. Most metals' empty p shells aren't projected on, so their neighbours' counts and shares take in part of that weight.", "The remaining notes are on the crystal's structure and ground state.", "The gap in r²SCAN+rVV10 is typically 20 to 30% too narrow, by our tests."], "caution": "Some of these results are doubtful; see the notes after them.", "values": {"filled_shells": {"C 2p": {"electrons_per_atom": 2.1, "centre_eV": -4.79, "lower_mark_eV": -10.8, "upper_mark_eV": -0.2}, "O 2p": {"electrons_per_atom": 4.6, "centre_eV": -2.68, "lower_mark_eV": -7.2, "upper_mark_eV": -0.4}, "N 2p": {"electrons_per_atom": 2.9, "centre_eV": -4.43, "lower_mark_eV": -8.6, "upper_mark_eV": -0.4}, "H 1s": {"electrons_per_atom": 0.4, "centre_eV": -5.87, "lower_mark_eV": -7.3, "upper_mark_eV": -3.1}}, "shares_within_0.3_eV_of_the_valence_band_top_percent": {"O 2p": 49, "N 2p": 29, "C 2p": 16, "the rest": 5}, "shares_within_0.3_eV_of_the_conduction_band_bottom_percent": {"O 2p": 51, "N 2p": 42, "C 2p": 5, "the rest": 3}, "shares_of_the_highest_filled_state_percent": {"O 2p": 44, "C 2p": 31, "N 2p": 24, "the rest": 2}, "shares_of_the_lowest_empty_state_percent": {"O 2p": 51, "N 2p": 41, "C 2p": 4, "the rest": 3}}, "structure": {"cell": {"a": 15.134, "b": 8.281, "c": 6.155, "beta": 113.89}, "sites": [["Li", "4e", 0, 0.0623, 0.25], ["C", "8f", 0.0694, 0.4265, 0.2676], ["O", "8f", 0.0834, 0.0906, 0.6612], ["O", "8f", 0.1748, 0.2303, 0.2706], ["O", "8f", 0.2216, 0.4811, 0.3025], ["N", "4e", 0, 0.3223, 0.25], ["N", "8f", 0.046, 0.4174, 0.7617], ["N", "8f", 0.1623, 0.3748, 0.2824], ["H", "8f", 0.0836, 0.2037, 0.7076], ["H", "8f", 0.1504, 0.0649, 0.6952]], "relaxed_in": "r²SCAN+rVV10", "starting_structure": "a calculated one from the Materials Cloud three-dimensional crystals database, as copied in the data set Massive Atomic Diversity"}, "ground_state": {"method": "r²SCAN+rVV10", "program": "our DFT code", "energy_above_hull_meV_per_atom": 488, "magnetic_order": "none"}, "notes_on_the_results": {"notes": ["What a shell has below the lowest energy that is counted, as in the 2s bands of N, O and F, is left out, so its count can be short. That limit may run through a band here, so the marks and centres of C 2p may depend on it."]}, "run_times": {"this_property": ["Our DFT code, r²SCAN+rVV10 single point with density of states (36 atoms, 80 k-points, 640-point k-mesh for the density of states): 71 s on 16 vCPUs (Intel Xeon)."]}}